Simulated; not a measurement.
{"formula": "CrMn2Fe", "space_group": "P4/mmm", "property": "magnetocrystalline anisotropy and orbital moments", "method": {"name": "r²SCAN with spin–orbit coupling, in the projected form, by second variation, summed by tetrahedra, without the spins' canting", "program": "dft", "known_error": "On 20 ferromagnetic metals in our tests, given their measured structures and orders, it had the measured easy direction for 16 and the anisotropy constant within a factor of two for 10, but another order can reverse its sign. r²SCAN has no unique form for spins that can tilt. On 60 random magnets with small cells, in the DFT code but with smearing, older PAW data and coarser k-meshes, the spin–orbit part in its multicollinear form, which we trust less, differed from the projected form's by a median of 21%, and had the other sign for 6."}, "notes": ["In the calculated order, spins are opposed in all of the Cr–Mn pairs at 2.53 Å and in none of the Fe–Mn pairs at 2.53 Å. The real crystal's pattern can be another.", "The anisotropy is for 0 K, and includes the dipolar energy. We haven't tested the orbital moments against measurements.", "The remaining notes are on the crystal's structure and ground state.", "r²SCAN puts the magnetic metals Cr, Fe and Co too low in energy beside many of their compounds, so one that has been made can seem unstable, most of all where that element is among its competing phases.", "r²SCAN can give a metal moments that are too large, or that the real one lacks, and can choose the wrong order.", "r²SCAN's large moments on Mn made several metals' volumes over 5% too large in our tests."], "structure": {"cell": {"a": 4.098, "c": 2.966}, "sites": [["Cr", "1a", 0, 0, 0], ["Mn", "2e", 0, 0.5, 0.5], ["Fe", "1c", 0.5, 0.5, 0]], "relaxed_in": "r²SCAN", "starting_structure": "a calculated one from the Alexandria database"}, "values": {"anisotropy_constant_MJ_per_m3": -0.36, "anisotropy_energy_meV_per_magnetic_atom": -0.028, "easy_plane_at_right_angles_to": "c", "direction_is_clear_of_the_k_point_error": true, "field_that_turns_it_out_of_the_plane_T": 0.97, "spin_magnetisation_T": 0.94, "orbital_moments_μB": {"spins along c": {"Cr": -0.01, "Mn": 0.011, "Fe": 0.003}, "spins along a": {"Cr": -0.013, "Mn": 0.012, "Fe": -0.01}}}, "ground_state": {"method": "r²SCAN", "program": "dft", "energy_above_hull_meV_per_atom": 52, "magnetic_order": "ferrimagnetic"}, "notes_on_the_results": {"notes": ["Spin–orbit coupling is added to the collinear state by second variation. In r²SCAN the spin moments within atomic spheres are Cr −2.78, Mn 3.24, Fe 0.64 μB. The magnetic atoms are taken to be those of Cr, Mn and Fe.", "The spins lie in the plane at right angles to c. Along c they cost 0.0282 meV per magnetic atom more, so K = −0.363 MJ/m³, to within about 0.007 from the k-points and how they are summed.", "In meV per magnetic atom, the energy along a less that along c is made of −0.0373 from spin–orbit coupling in second variation with smearing, −0.0001 from removing the smearing and +0.0092 from the dipolar fields between the atoms (without a sample's shape). Half the change in each element's spin–orbit energy is Cr −0.0007, Mn +0.0100, Fe −0.0459. That splits what two elements cause together equally between them, and would add up to the first part if second order were exact.", "Orbital moments are means over a site's atoms, projected on orthogonalised (Löwdin) atomic orbitals, in second variation, and positive where parallel to the atom's spin.", "As a magnet it has no easy axis, and so no magnetic hardness.", "The dipolar part is summed over the spin density of the run without spin–orbit coupling. It leaves out each atom's field on itself, taking an atom to be all the points that lie nearest to it. With touching spheres as the atoms, it would be +0.0087 meV per magnetic atom, in place of +0.0092.", "In its projected form, r²SCAN sees the spin density only along the direction that is being tested, so a tilt of the spins away from that direction has no exchange field. Symmetry lets the spins cant when they lie along some of these directions. The projected form leaves out the energy of that canting, which can exceed the whole anisotropy, and reverse its sign.", "The finest k-mesh has 8,424 points. The directions' energies are summed on it by tetrahedra, which have no smearing but converge more slowly with the k-mesh. The density, the spin and orbital moments and the elements' shares have a Gaussian smearing of 0.1 eV. The PAW data and the cutoff, of 561 eV, are the defaults of the DFT code."]}, "run_times": {"this_property": ["r²SCAN single point (4 atoms, 1,053 k-points, spin-polarised): 18 s on 4 vCPUs (Intel Xeon).", "NumPy and SciPy, dipolar sum over the spin density: 2 s on 4 vCPUs (Intel Xeon).", "r²SCAN single point with force-theorem magnetic anisotropy, continued from the converged state (4 atoms, 1,053 k-points, 8,424-point k-mesh for the non-self-consistent bands, spin-polarised): 4.3 min on 4 vCPUs (Intel Xeon).", "Together these used 19 vCPU-minutes."]}}